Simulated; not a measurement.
{"formula": "Pb7Bi4Se13", "space_group": "C2/m", "property": "relaxed structure and ground state", "method": {"name": "r²SCAN+rVV10", "program": "dft", "spin_orbit_shift_from": {"band gap": "r²SCAN+rVV10+SOC", "formation energy": "r²SCAN+rVV10+SOC"}, "in_general": "The crystal is relaxed with density functional theory in a plane-wave PAW code, using r²SCAN+rVV10, with spin. That is r²SCAN, a meta-GGA functional, with the nonlocal rVV10 term for dispersion forces. DFT starts from a learned potential's guess (PET-MAD or PET-OMat) where that lies near the starting structure, and from the starting structure too where the guess goes far. A few collinear magnetic orders are tried wherever a moment survives, and the relaxation keeps the starting symmetry unless such an order lowers it. All this is at 0 K, for perfectly ordered crystals, without zero-point energy, spin–orbit coupling or a Hubbard U.", "caveats": ["The real crystal has Pb and Bi partly mixed. This is an ordered model of it."]}, "caution": "Some of these results are doubtful; see the notes after them.", "values": {"volume_Å3_per_atom": 29.12, "density_g_per_cm3": 7.87, "formation_energy_eV_per_atom": -0.567, "cohesive_energy_eV_per_atom": 3.36, "band_gap_eV": 0.77, "least_direct_gap_eV": 0.77, "formation_energy_with_spin_orbit_eV_per_atom": -0.462, "band_gap_with_spin_orbit_eV": 0.2, "magnetic_order": "none"}, "structure": {"cell": {"a": 14.072, "b": 4.229, "c": 23.654, "beta": 96.79}, "sites": [["Pb", "2a", 0, 0, 0], ["Pb", "4i", 0.1472, 0, 0.5414], ["Pb", "4i", 0.2611, 0, 0.2844], ["Pb", "4i", 0.4799, 0, 0.163], ["Bi", "4i", 0.2571, 0, 0.9138], ["Bi", "4i", 0.4407, 0, 0.6234], ["Se", "2d", 0, 0.5, 0.5], ["Se", "4i", 0.0784, 0, 0.6518], ["Se", "4i", 0.1207, 0, 0.1178], ["Se", "4i", 0.1514, 0, 0.8071], ["Se", "4i", 0.2082, 0, 0.408], ["Se", "4i", 0.3672, 0, 0.0402], ["Se", "4i", 0.3834, 0, 0.7314]], "relaxed_in": "r²SCAN+rVV10", "starting_structure": "a calculated one from the Materials Project", "before_relaxation": {"space_group": "C2/m", "cell": {"a": 14.303, "b": 4.3, "c": 23.938, "beta": 97.31}, "sites": [["Pb", "2a", 0, 0, 0], ["Pb", "4i", 0.1465, 0, 0.542], ["Pb", "4i", 0.2673, 0, 0.2819], ["Pb", "4i", 0.4892, 0, 0.1632], ["Bi", "4i", 0.2515, 0, 0.9133], ["Bi", "4i", 0.4385, 0, 0.6227], ["Se", "2d", 0, 0.5, 0.5], ["Se", "4i", 0.0767, 0, 0.6525], ["Se", "4i", 0.1264, 0, 0.1182], ["Se", "4i", 0.1423, 0, 0.8068], ["Se", "4i", 0.2078, 0, 0.4104], ["Se", "4i", 0.3684, 0, 0.0399], ["Se", "4i", 0.3769, 0, 0.7303]]}}, "notes_on_the_results": {"notes": ["Relaxed Pb₇Bi₄Se₁₃: space group C2/m, 24 atoms in the primitive cell, 29.12 Å³ per atom, 7.87 g/cm³", "Neighbours: Pb1, Pb2 and Pb4 have 6 Se at 2.89 to 3.37 Å [PbSe₆ octahedron, uneven bonds, angles 84 to 99°]. Pb3 has 7 Se at 2.93 to 3.36 Å. Bi1 and Bi2 have 6 Se at 2.77 to 3.20 Å [BiSe₆ octahedron, uneven bonds, angles 84 to 94°]. Se1 has 4 Pb at 3.04 Å and 2 Bi at 3.13 Å. Se2 has 3 Pb (1 at 2.89 and 2 at 3.32 Å) and 2 Bi at 2.89 Å. Se3 has 2 Bi at 2.88 Å and 3 Pb (1 at 3.09 and 2 at 3.17 Å). Se4 has 1 Bi at 2.77 Å and 4 Pb (2 at 2.95 and 2 at 3.36 Å). Se5 has 2 Bi at 3.01 Å and 4 Pb (2 at 3.08, 1 at 3.10 and 1 at 3.37 Å). Se6 has 3 Bi (2 at 3.03 and 1 at 3.20 Å) and 3 Pb (2 at 3.05 and 1 at 3.14 Å). Se7 has 1 Bi at 2.77 Å and 3 Pb (2 at 2.93 and 1 at 2.97 Å).", "DFT ends in this structure both from the starting structure and from a learned potential's guess.", "Formation energy: −0.567 eV per atom, from fcc Pb (space group Fm-3m), rhombohedral Bi (space group R-3m) and trigonal Se (space group P3_121).", "Magnetism: no moments survive from a start with parallel spins.", "Band gap (r²SCAN+rVV10): 0.77 eV, direct, at the zone-boundary point k = (1, 0, −0.5). Here k is in the reciprocal axes of the conventional cell.", "Band gap in r²SCAN+rVV10, with spin–orbit coupling: 0.20 eV, against 0.77 eV without it. The edges weren't searched for, so the gap with it may be narrower. With it the gap is direct, or nearly so. The gaps alone don't show whether the coupling has inverted the bands.", "In r²SCAN+rVV10 the coupling raises the formation energy by 0.105 eV per atom, to −0.462."], "on_the_method": {"caveats": ["The edges weren't searched for, so the gap with spin–orbit coupling may be narrower. With it the gap is direct, or nearly so."]}}, "run_times": {"this_calculation": ["The learned potential PET-MAD, first guess at the structure, which DFT may not use (24 atoms): 15 s on 4 vCPUs (AMD EPYC).", "r²SCAN+rVV10 single point, 2 runs (24 atoms, 20 k-points, spin-polarised): 67 to 91 s each on 4 vCPUs (Intel Xeon).", "r²SCAN+rVV10 single point, 2 runs (24 atoms): 10 s (24 k-points) and 20 s (80 k-points) on 16 vCPUs (AMD EPYC).", "r²SCAN+rVV10 relaxation, 2 runs (24 atoms): 41 s (20 k-points, 6 steps) and 52 s (40 k-points, 7 steps) on 4 vCPUs (AMD EPYC 9R45).", "r²SCAN+rVV10 single point with band energies, 2 runs (24 atoms, 40 k-points): 40 s (bands at 98 k-points) and 49 s (bands at 23 k-points) on 16 vCPUs.", "r²SCAN+rVV10 single point with band energies (24 atoms, 40 k-points, bands at 11 k-points): 1.9 min on 4 vCPUs (Intel Xeon Platinum 8375C).", "r²SCAN+rVV10+SOC single point with band energies (24 atoms, 24 k-points, bands at 10 k-points): 34 s on 16 vCPUs (AMD EPYC).", "Together these used 66 vCPU-minutes."]}}